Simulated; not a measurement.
{"material": "amorphous As₃₀Sb₂₀Te₅₀", "family": "selector and phase-change alloys", "design": {"base": "Te", "second": "As", "second_percent": 30, "third": "Sb", "third_percent": 20, "fourth": null, "fourth_percent": 0}, "nominal_atomic_percent": {"As": 30.0, "Sb": 20.0, "Te": 50.0}, "method": "One cell of this glass, which learned potentials quenched from the melt and DFT then relaxed. One cell's values scatter about the glass's. The melts were cooled under a load, which was chosen to bring six trial glasses near their measured densities. So fast a quench leaves more disorder than a real glass has, and the composition may really crystallise or unmix. VASP then calculated the cells in r²SCAN+rVV10 at one k-point, without spin. A cell counts as relaxed if no force is over 0.15 eV/Å. A learned potential proposes how the ions follow a strain or a field, and directions in which it slides are pinned. That can leave one cell's modulus a fifth too high. The moduli are Voigt's averages, an upper bound. Neighbours are counted within 0.4 Å of the sum of their covalent radii but not across four-membered rings, and their means are over the atoms. The mean bond length averages each kind of bond's median. The formation energy is from the elements' crystals and molecules, whose runs had their own cutoff and k-meshes, with no correction. The electrons' responses are plain r²SCAN's. The spectrum is of independent electrons on a finer mesh, with the empty bands raised by HSE06's shift. Tauc's line is fitted where α is 100,000 to 400,000 per cm. The index is at 1550 nm, from that spectrum alone. The index leaves out the defects' absorption, below the Tauc gap or under 0.25 eV in r²SCAN. A nearly gapless cell's index can be a fifth from the others'.", "check_against_measurements": {"summary": "Against measurements on chalcogenide films and glasses, this method's mean error, and its root-mean-square error in a change, were: density 3% low and 4% (32 cases, and 1 with no value); Young's modulus 14% low and 20% (32 cases); index 7% high and 11% (18 cases); dielectric constant κ 4% high and 24% (8 cases, and 2 with no value); Tauc gap 22% low and 29% (27 cases). Over amorphous materials of all sorts, they were 1% high and 2% for 50 bond lengths, and 1% high and 13% for 53 coordination numbers. Between like materials the Tauc gap did no better than predicting no change. There were too few cases to judge dielectric constant κ. No formation energy or thermal conductivity was compared.", "properties": {"density": {"bar": "met", "least_change_taken_as_resolved": "10%"}, "Young's modulus": {"bar": "missed, with an error in a change of 20%, against a bar of 13% and 44% for predicting no change", "least_change_taken_as_resolved": "22%"}, "refractive index": {"bar": "missed, with an error in a change of 11%, against a bar of 3.5% and 22% for predicting no change", "least_change_taken_as_resolved": "13%"}, "mean bond length": {"bar": "missed, with an error in a change of 2.7% among films, against a bar of 2% and 22% for predicting no change", "least_change_taken_as_resolved": "4%"}, "mean coordination number": {"bar": "missed, with an error in a change of 13% (15% among films), against a bar of 10% and 69% for predicting no change", "least_change_taken_as_resolved": "17%"}}, "failed": {"Tauc gap, between like materials": "an error in a change of 29%, against a bar of 9% and 24% for predicting no change"}}, "atoms_in_the_cell": {"As": 30, "Sb": 20, "Te": 50}, "density_g_per_cm3": 5.606, "youngs_modulus_gpa": 19.673, "mean_coordination": 2.64, "mean_bond_length_angstrom": 2.745, "formation_energy_ev_per_atom": 0.067, "refractive_index": 4.626, "tauc_gap_ev": 0.619, "bulk_modulus_gpa": 17.85, "shear_modulus_gpa": 7.473, "hse06_gap_between_levels_at_gamma_ev": 0.323, "failures": ["It gave no response to a field. Its gap in r²SCAN is under 0.25 eV, which is too narrow for a finite field."], "structure_from_the_learned_potential": {"cubic_cell_side_angstrom": 14.698, "positions_angstrom": {"As": [[11.684, 4.003, 2.771], [2.996, 13.778, 3.349], [9.892, 13.851, 12.812], [5.666, 7.735, 1.918], [1.591, 1.182, 3.573], [6.895, 0.414, 14.0], [8.751, 1.31, 12.666], [14.264, 4.921, 7.184], [3.516, 8.061, 3.134], [4.869, 4.016, 8.765], [13.488, 6.83, 5.811], [12.233, 10.487, 1.791], [0.093, 9.884, 6.946], [1.898, 6.377, 13.716], [0.818, 8.177, 5.292], [12.871, 8.459, 7.624], [13.91, 3.221, 3.549], [0.874, 2.002, 6.905], [9.801, 2.995, 14.044], [4.669, 1.838, 2.181], [4.293, 1.66, 8.126], [4.795, 7.873, 14.239], [6.276, 3.137, 10.679], [13.841, 7.216, 9.485], [12.604, 12.621, 0.506], [2.389, 2.649, 1.755], [4.279, 14.284, 1.322], [14.413, 0.218, 2.285], [13.376, 2.938, 5.975], [5.931, 14.47, 11.825]], "Sb": [[10.803, 1.704, 1.52], [6.618, 10.575, 4.498], [3.441, 6.755, 11.415], [12.993, 13.646, 6.867], [12.761, 6.802, 1.791], [9.106, 8.515, 2.184], [10.727, 10.418, 5.87], [4.621, 6.575, 5.119], [0.946, 8.863, 13.431], [8.637, 1.767, 7.029], [8.978, 14.387, 4.971], [6.757, 13.605, 2.153], [8.056, 4.926, 3.451], [7.441, 7.223, 10.752], [1.859, 13.636, 9.426], [4.707, 10.161, 10.14], [5.918, 2.797, 0.032], [11.797, 3.173, 12.276], [12.469, 8.138, 11.65], [12.111, 13.675, 10.972]], "Te": [[2.505, 4.488, 9.974], [14.529, 9.111, 1.797], [6.852, 9.007, 12.983], [7.951, 12.71, 11.479], [9.952, 12.961, 7.307], [6.889, 11.151, 8.392], [9.568, 11.419, 3.545], [1.92, 1.066, 14.407], [13.45, 4.055, 14.38], [2.398, 7.239, 7.121], [5.274, 7.623, 8.872], [3.581, 11.746, 8.079], [9.049, 5.881, 0.995], [1.968, 12.881, 12.299], [6.848, 3.89, 6.363], [3.596, 2.77, 13.009], [12.021, 1.265, 8.744], [8.558, 5.555, 7.961], [6.222, 13.62, 5.006], [12.271, 5.18, 8.91], [14.649, 1.86, 9.398], [14.141, 12.165, 9.393], [1.15, 14.147, 6.346], [13.067, 11.614, 12.837], [6.426, 10.812, 1.645], [0.334, 5.556, 3.033], [10.739, 10.336, 10.694], [1.789, 9.028, 10.61], [4.637, 12.367, 12.72], [9.982, 13.115, 0.642], [4.452, 1.992, 5.492], [13.309, 0.74, 12.774], [10.879, 9.178, 0.011], [12.406, 0.014, 4.048], [6.556, 0.399, 8.481], [14.669, 5.412, 12.289], [3.217, 9.913, 0.049], [6.085, 5.165, 12.365], [5.15, 5.205, 2.434], [3.689, 10.275, 4.491], [8.165, 1.987, 2.554], [0.976, 12.593, 2.153], [11.152, 7.726, 4.007], [2.882, 4.427, 5.908], [10.478, 4.029, 5.069], [13.4, 11.248, 5.132], [8.766, 3.595, 9.923], [8.921, 9.27, 8.807], [10.499, 6.21, 11.77], [7.638, 7.726, 4.904]]}}, "structure_relaxed_by_dft": {"cubic_cell_side_angstrom": 14.853, "positions_angstrom": {"As": [[11.918, 4.001, 2.739], [2.983, 13.856, 3.469], [9.95, 14.034, 12.807], [5.689, 7.768, 2.064], [1.546, 1.116, 3.598], [7.0, 0.372, 14.253], [8.756, 1.327, 12.804], [14.394, 5.166, 7.189], [3.599, 8.25, 3.358], [4.938, 4.22, 8.811], [13.636, 7.053, 5.783], [12.245, 10.537, 1.719], [0.187, 10.08, 6.944], [1.827, 6.474, 13.836], [0.88, 8.316, 5.304], [13.071, 8.704, 7.628], [14.118, 3.254, 3.619], [0.848, 2.216, 6.959], [9.949, 2.959, 14.182], [4.675, 1.756, 2.156], [4.117, 1.881, 8.231], [4.802, 7.936, 14.568], [6.418, 3.208, 10.633], [13.888, 7.413, 9.574], [12.61, 12.7, 0.443], [2.386, 2.563, 1.758], [4.264, 14.311, 1.402], [14.486, 0.1, 2.355], [13.506, 3.12, 6.035], [5.932, 14.535, 12.119]], "Sb": [[11.051, 1.696, 1.482], [6.725, 10.734, 4.751], [3.586, 6.88, 11.674], [13.212, 13.817, 6.999], [12.861, 6.784, 1.785], [9.103, 8.38, 2.002], [10.977, 10.413, 5.929], [4.728, 6.567, 5.138], [0.97, 8.986, 13.601], [8.382, 1.835, 7.476], [9.415, 14.218, 5.112], [6.731, 13.684, 2.289], [8.237, 4.701, 3.367], [7.623, 7.482, 11.091], [1.894, 13.844, 9.641], [4.916, 10.333, 10.157], [5.821, 2.725, 14.793], [11.875, 3.112, 12.325], [12.363, 8.241, 11.669], [12.338, 13.755, 11.085]], "Te": [[2.675, 4.633, 10.179], [14.544, 9.165, 1.732], [6.914, 9.065, 13.428], [7.984, 12.891, 11.519], [10.256, 13.009, 7.531], [7.154, 11.129, 8.13], [9.881, 11.822, 3.648], [1.912, 0.934, 14.607], [13.448, 4.245, 14.388], [2.462, 7.357, 7.184], [5.374, 7.647, 9.139], [3.664, 12.036, 8.253], [9.233, 5.772, 0.903], [2.017, 12.945, 12.523], [6.747, 3.78, 6.192], [3.53, 2.552, 13.059], [12.272, 1.244, 8.832], [8.46, 5.867, 7.392], [6.446, 13.603, 5.222], [12.348, 5.44, 8.857], [14.833, 2.164, 9.446], [14.376, 12.278, 9.494], [1.224, 14.467, 6.57], [13.091, 11.639, 12.989], [6.446, 10.971, 1.788], [0.282, 5.657, 3.145], [10.765, 10.423, 10.59], [2.116, 9.216, 10.82], [4.658, 12.385, 12.996], [9.979, 13.169, 0.456], [4.365, 1.983, 5.601], [13.526, 0.77, 12.846], [10.899, 9.192, 14.795], [12.583, 0.244, 4.283], [6.263, 0.433, 8.698], [14.765, 5.58, 12.334], [3.209, 9.97, 0.201], [6.581, 5.145, 12.416], [5.035, 5.253, 2.484], [3.873, 10.42, 4.823], [8.418, 1.933, 2.444], [0.942, 12.685, 2.285], [11.144, 7.906, 3.979], [2.8, 4.662, 6.136], [10.597, 4.163, 4.98], [13.6, 11.39, 5.162], [8.863, 3.605, 9.671], [9.117, 9.22, 8.615], [10.474, 6.206, 11.815], [7.824, 7.576, 5.217]]}}, "run_times": ["melt and quench on a learned NEP in LAMMPS, and an anneal on PET-MAD-S 1.6, 6 runs (100 atoms): 879 to 1,282 s each on 4 vCPUs (AMD EPYC).", "r²SCAN+rVV10 relaxation in VASP, 6 runs (100 atoms): 863 to 1,622 s each on 16 vCPUs (AMD EPYC, Intel Xeon).", "r²SCAN response to a field in VASP, with no result, 3 runs: 86 to 8,755 s each on 16 vCPUs (AMD EPYC, Intel Xeon).", "r²SCAN+rVV10 elastic constants in VASP, 6 runs (100 atoms): 974 to 2,026 s each on 16 vCPUs (AMD EPYC).", "HSE06 levels in VASP, 4 runs (100 atoms): 194 to 258 s each on 16 vCPUs (AMD EPYC, Intel Xeon).", "r²SCAN optical spectrum in VASP, 4 runs (100 atoms): 403 to 914 s each on 16 vCPUs (AMD EPYC, Intel Xeon).", "r²SCAN response to a field in VASP (100 atoms): 4,752 s on 16 vCPUs (AMD EPYC).", "r²SCAN+rVV10 force constants in VASP (100 atoms): 708 s on 16 vCPUs (Intel Xeon)."]}